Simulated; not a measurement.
{"subject": "Diffusion of one S adatom on Cu(111)", "series": ["Adatoms on Cu(111), in which the adatom changes", "S adatoms on metals' close-packed faces, in which the substrate's metal changes"], "substrate": "The cell has Cu₆₄ and one adatom, in 10.07 × 10.07 Å at 60°, and is 21.7 Å high. It was cut from the fcc crystal (a = 3.561 Å in r²SCAN+rVV10), with close-packed rows along x, and its lowest 32 atoms are held. The clean slab was relaxed in each semilocal method, also from one random shake, which found nothing lower by over 0.02 eV. No other reconstruction was tried, whatever the real face does.", "method": {"r²SCAN+rVV10": "Plane-wave PAW in the DFT code, with a cutoff of 450 eV (the middle of a smooth one), 3 × 3 k-points centred on Γ, Gaussian smearing of 0.15 eV extrapolated to zero, and a dipole correction. Sites and saddles were run without spin, unless a test of each found a lower magnetic state. Each site and saddle is converged to 0.03 eV/Å on DFT's own forces, and each saddle's DFT curvature along its path is negative or nearly zero, unless a doubt says otherwise. Forces had an SCF tolerance of 1e-6 eV an atom, which is looser than the default. Each energy had the default, and the program's search for lower electronic states.", "PBEsol": "Converged in the same way at its own lattice constant (+0.1%), with a cutoff of 420 eV. Its points began at r²SCAN+rVV10's, and it had no search of its own for other sites or paths.", "RPBE": "Converged in the same way at its own lattice constant (+3.2%), with a cutoff of 420 eV. Its points began at r²SCAN+rVV10's, and it had no search of its own for other sites or paths.", "search": "The learned potential PET-MAD-S v1.6.0 and then PET-OMAD-S v1.0.0, corrected to this case's 9 r²SCAN+rVV10 points, proposed the structures. From 6 unlike places it found 2 sites and traced 2 paths between sites. Exchange with the surface's atoms isn't covered. Every energy here is DFT's, but which sites a saddle joins, and the stability of each point in other directions, rest on that corrected potential.", "left_out": "The energies have no zero-point or thermal part, and no spin–orbit coupling. The cell is neutral, and the surface has no defects but those named."}, "known_errors": ["Against 87 measured barriers on flat faces, mostly of metals, r²SCAN+rVV10's median error is 26% (0.08 eV), more often too high than too low, which misses our mark of 20%. Between cases that share an adatom or a substrate and differ by over 0.1 eV, it has the right order in 169 of 186 pairs, with a mean error of 47% of the mean difference. The measurements have errors too, and those of different laboratories sometimes differ severalfold. On the 67 that all three have, the median errors are 25% in r²SCAN+rVV10, 26% in PBEsol and 19% in RPBE.", "Against 26 measured adsorption energies of metal atoms, nearly all on metals, r²SCAN+rVV10's median error is 26% (0.53 eV; always guessing the measured median gives 15%), and it binds too strongly in 21. That misses our mark of 10%.", "A harder search from other starts, begun on another potential, was made for 24 random cases of this sort. It changed none of 31 barriers by over 0.03 eV, and 2 more had a value in only one of the searches. Rearranged structures are only met by chance, and it met one over 0.1 eV below the usual search's lowest in 1 of those cases. In one its lowest site was 1.6 eV (20%) higher.", "In 15 random cases on flat metals, two more layers with a finer k-mesh and more vacuum changed barriers by a mean of 0.01 eV (2% of their mean size) and at most 0.03 eV, and adsorption energies by a mean of 0.04 eV (1% or less of their mean size) and at most 0.14 eV. In 1 case the larger cell gave no barrier. In one more the two cells' lowest sites were unlike structures, 2.8 eV apart.", "In 11 random cases on flat metals, a wider cell changed barriers by a mean of 0.01 eV (3% of their mean size) and at most 0.07 eV, and adsorption energies by a mean of 0.04 eV (1% of their mean size) and at most 0.11 eV. In one more the two cells' lowest sites were unlike structures, 1.1 eV apart."], "meanings": "An adsorption energy is from the clean slab and the free atom, and is negative where the atom binds. A barrier for hopping is the highest saddle on the lowest route that was found from the adatom's lowest site to a copy of it, less that site's energy. A structure counts as rearranged, and not as a site, if an atom of the slab has left its place, or if the adatom lies over 2 Å below where it would touch the slab from above (by covalent radii).", "energies_eV": {"barrier for hopping, in the easiest direction": {"r²SCAN+rVV10": 0.159, "PBEsol": 0.163, "RPBE": 0.172}, "adsorption energy": {"r²SCAN+rVV10": -4.603, "PBEsol": -4.782, "RPBE": -3.938}}, "agreement_between_methods": ["The barrier for hopping spans 0.013 eV among these 3 methods, or 8% of their mean size.", "The adsorption energy spans 0.844 eV among these 3 methods, or 19% of their mean size.", "They agree on the sign of each energy that more than one of them gives."], "rates_per_second": {"about": "At 25, 100, 250 and 400 °C, for crossing one copy of that saddle from the site that its barrier counts from, by transition-state theory with no tunnelling or recrossing. Every method takes r²SCAN+rVV10's prefactors, which treat the adatom alone, on a held slab, as a quantum harmonic oscillator. The prefactors haven't been checked against measurements, and an error of 0.1 eV in a barrier changes a rate 49-fold at 25 °C and 5.6-fold at 400 °C.", "hopping, in the easiest direction": {"prefactor": "4.5e12, 4.5e12, 4.4e12, 4.4e12 (from vibrations of 5.7, 5.7 and 9.7 THz at the site, and 7.5 and 9.7 THz across the saddle)", "note": "The barrier is under 3 kT from 400 °C in r²SCAN+rVV10, PBEsol and RPBE. The motion is then no longer by separate hops, and the rate is only a scale.", "r²SCAN+rVV10": "9.2e9, 3.2e10, 1.3e11, 2.9e11", "PBEsol": "7.9e9, 2.8e10, 1.2e11, 2.7e11", "RPBE": "5.5e9, 2.1e10, 9.8e10, 2.3e11", "fastest_over_slowest": "1.7, 1.5, 1.3, 1.3"}}, "routes_in_r²SCAN+rVV10": {"barrier for hopping, in the easiest direction": "Routes of this height span the whole plane. On the corrected potential one of them has 2 moves, of 1.5 and 1.5 Å, and advances by (-2.5, 0.0) Å."}, "sites_and_saddles_in_r²SCAN+rVV10": {"lowest site": {"place": "an fcc hollow (above no atom of the second layer)", "nearest_neighbours_A": "3 Cu at 2.21", "height_over_the_clean_slab's_outermost_atom_A": 1.65, "most_displaced_atom_of_the_slab": "Cu, by 0.10 Å", "adatom's_Bader_charge_e": -0.64, "adatom's_Hirshfeld_moment_muB": 0.0, "change_in_the_work_function_eV": 0.18, "atoms_around_the_adatom_A": "S 0.00 0.00 0.00; Cu 0.00 1.53 -1.58; Cu 1.33 -0.77 -1.59; Cu -1.33 -0.77 -1.59; Cu -2.54 1.46 -1.65; Cu 0.00 -2.93 -1.65; Cu 2.54 1.46 -1.65; Cu 0.00 -1.44 -3.66; Cu 1.25 0.72 -3.66; Cu -1.25 0.72 -3.66"}, "saddle of the hop": {"energy_over_the_lowest_site_eV": 0.159, "place": "a bridge", "nearest_neighbours_A": "2 Cu at 2.16, 1 Cu at 2.54", "height_over_the_clean_slab's_outermost_atom_A": 1.62, "most_displaced_atom_of_the_slab": "Cu, by 0.16 Å", "adatom's_Bader_charge_e": -0.65, "adatom's_Hirshfeld_moment_muB": 0.0, "change_in_the_work_function_eV": 0.16, "adatom's_rough_share_of_the_motion_along_the_path": 0.9, "atoms_around_the_adatom_A": "S 0.00 0.00 0.00; Cu -1.42 0.04 -1.63; Cu 1.42 0.04 -1.63; Cu 0.00 -2.05 -1.49; Cu 0.00 2.14 -1.50; Cu 0.00 -0.68 -3.64; Cu 2.56 -2.17 -1.63; Cu -2.56 -2.17 -1.63; Cu 2.56 2.25 -1.64; Cu -2.56 2.25 -1.64; Cu 1.26 1.49 -3.65; Cu -1.26 1.49 -3.65; Cu -3.83 0.04 -1.65; Cu 3.83 0.04 -1.65"}, "other site 1": {"energy_over_the_lowest_site_eV": 0.04, "place": "an hcp hollow (above an atom of the second layer)", "nearest_neighbours_A": "3 Cu at 2.21", "height_over_the_clean_slab's_outermost_atom_A": 1.67, "most_displaced_atom_of_the_slab": "Cu, by 0.09 Å", "adatom's_Bader_charge_e": -0.64, "adatom's_Hirshfeld_moment_muB": 0.0, "change_in_the_work_function_eV": 0.2, "atoms_around_the_adatom_A": "S 0.00 0.00 0.00; Cu -1.31 0.76 -1.61; Cu 1.31 0.76 -1.61; Cu 0.00 -1.52 -1.61; Cu 0.00 2.93 -1.67; Cu 2.54 -1.47 -1.67; Cu -2.54 -1.47 -1.67; Cu 0.00 0.00 -3.68"}}, "clean_surface": {"work_function_eV": {"r²SCAN+rVV10": 4.93, "PBEsol": 4.93, "RPBE": 4.6}, "top_layer's_d_band_centre_from_the_Fermi_level_eV": {"r²SCAN+rVV10": {"Cu": -2.63}}}, "free_atom": {"moment_muB": {"r²SCAN+rVV10": 2.0, "PBEsol": 2.0, "RPBE": 2.0}}, "run_times": ["r²SCAN+rVV10 relaxation of a bulk metal in the DFT code (1 atoms): 8 s on 8 vCPUs (AMD EPYC).", "r²SCAN+rVV10 relaxation of a clean slab (64 atoms): 268 s on 16 vCPUs (AMD EPYC).", "search for sites and paths on the learned potential PET-MAD-S v1.6.0 (65 atoms): 55 s on 8 vCPUs (AMD EPYC).", "r²SCAN+rVV10 single points that steer the search in the DFT code, 2 runs (65 atoms): 33 to 216 s each on 16 vCPUs (AMD EPYC 9755, Intel Xeon).", "search for sites and paths on the learned potential PET-OMAD-S v1.0.0, corrected to the DFT points so far, 2 runs (65 atoms): 131 to 133 s each on 8 vCPUs (AMD EPYC).", "r²SCAN+rVV10 points that settle a minimum, and its search for lower states, in the DFT code, 2 runs (65 atoms): 312 to 708 s each on 16 vCPUs (AMD EPYC, Intel Xeon).", "r²SCAN+rVV10 points that settle a saddle, and its search for lower states, in the DFT code (65 atoms): 862 s on 16 vCPUs (Intel Xeon).", "r²SCAN+rVV10 single point of a clean slab, with the search for lower states, in the DFT code (64 atoms): 239 s on 16 vCPUs (AMD EPYC).", "r²SCAN+rVV10 states of a free atom in the DFT code (1 atoms): 236 s on 8 vCPUs (AMD EPYC).", "r²SCAN+rVV10 single points for the adatom's vibrations in the DFT code, 2 runs (65 atoms): 233 to 335 s each on 16 vCPUs (Intel Xeon).", "PBEsol relaxation of a bulk metal in the DFT code (1 atoms): 7 s on 8 vCPUs (AMD EPYC).", "PBEsol relaxation of a clean slab, 2 runs (64 atoms): 11 to 136 s each on 16 vCPUs (AMD EPYC).", "PBEsol single point of a clean slab, with the search for lower states, in the DFT code (64 atoms): 141 s on 16 vCPUs (AMD EPYC).", "PBEsol states of a free atom in the DFT code (1 atoms): 37 s on 8 vCPUs (AMD EPYC).", "PBEsol points that settle a minimum, and its search for lower states, in the DFT code, 2 runs (65 atoms): 211 to 329 s each on 16 vCPUs (AMD EPYC 9755, Intel Xeon).", "PBEsol points that settle a saddle, and its search for lower states, in the DFT code (65 atoms): 232 s on 16 vCPUs (Intel Xeon 6975P-C).", "RPBE relaxation of a bulk metal in the DFT code (1 atoms): 6 s on 8 vCPUs (AMD EPYC).", "RPBE relaxation of a clean slab, 2 runs (64 atoms): 14 to 157 s each on 16 vCPUs (AMD EPYC).", "RPBE single point of a clean slab, with the search for lower states, in the DFT code (64 atoms): 157 s on 16 vCPUs (AMD EPYC).", "RPBE states of a free atom in the DFT code (1 atoms): 31 s on 8 vCPUs (AMD EPYC).", "RPBE points that settle a minimum, and its search for lower states, in the DFT code, 2 runs (65 atoms): 366 to 466 s each on 16 vCPUs (Intel Xeon, Intel Xeon Platinum 8488C).", "RPBE points that settle a saddle, and its search for lower states, in the DFT code (65 atoms): 349 s on 16 vCPUs (Intel Xeon 6975P-C)."]}